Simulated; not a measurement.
{"material": "amorphous SiO₂/largely crystalline HfO₂ with an oxide layer of 50% Eu and 50% Lu, at 10.9×10¹⁴ cations/cm²", "family": "thinner and thicker dipole layers between amorphous silica and largely crystalline hafnia", "design": {"dopant": "Eu", "codopant": "Lu", "share": 50, "cations": 12}, "added_cations_1e14_per_cm2": {"Eu": 5.44, "Lu": 5.44}, "method": "Learned potentials made this structure. NEP89 quenched the two films, and PET-MAD relaxed them, and then, with every mass set to 25 u, melted the middle of the stack at 5000 K, held it at 3200 K for 4.5 ps, cooled it to 1400 K in 9 ps and then to 100 K, and relaxed it. r²SCAN in VASP at 420 eV (PAW, Γ point, dipole correction) then relaxed it for up to 12 steps, towards 0.12 eV/Å. Atoms tagged 0 stayed where the potentials put them, and those tagged 2 moved as one body. A threshold shift is the vacuum step of a blank, which is the same stack with a layer of HfO₂, less this stack's. The learned potential is poor for open 4f shells, so it melted Y in place of Eu, and only the DFT relaxation tells the two apart. There Eu is trivalent, with its 4f electrons held in the core, so their levels are left out of the gap. Our DFT code has no PAW file of Eu, Gd or Yb with 4f in the core, so VASP calculated these cells. The undoped ones are our DFT code's. The blank's layer has as many cations as this one. What HSE06 adds to the blank is taken from a blank with eight. No cell was tested for whether bonds still join the silica to the hafnia.", "check_against_measurements": "At this dose the method failed its check. With La, Al and Y, mean shifts from the blank were 0.37 V off, where predicting no shift gives 0.29, though the three came out in the measured order. From the stack with no layer, which wasn't the check's zero, they were 0.20 V off. The measured values were interpolated or scaled from other doses, and the other elements and quantities are unchecked at this one. No measured shift was compared for Eu. No measured shift was compared for Lu.", "limits": "There is no silicon channel, gate metal or fixed charge, and the layer was put at the interface by hand. The potentials have no explicit long-range electrostatics. PET-MAD's energies favour large dipoles more than r²SCAN's do, so it probably exaggerates differences between layers. The slab's free faces can set its gap. The melt's height is fixed by an assumed volume for each oxide, which the added thickness mostly repeats.", "note": "This is one small glass. Its step scatters from glass to glass by 0.6 to 1.2 V, depending on the layer, so only the mean of many is a prediction. A state's shares are of its weight inside VASP's PAW spheres, and another division would give other shares.", "zero_of_the_shifts": "The blank only adds HfO₂ to HfO₂, which should shift nothing, yet its vacuum step lies 0.41 ± 0.05 V from that of the stack with no layer, for an unknown cause. So the zero of these shifts is unsure by about that much, and those from the blank were mostly more negative than the measured ones.", "threshold_shift_of_all_cells_V": {"mean": -0.545, "standard_error": 0.083, "cells": 128, "mean_from_the_stack_with_no_layer": -0.135}, "r2SCAN": {"vacuum_step_hafnia_less_silica_eV": -2.075, "slab_gap_eV": 3.263, "highest_filled_state_shares": {"O": 0.94, "Si": 0.0, "Hf": 0.0, "Lu": 0.01, "Eu": 0.05}, "lowest_empty_state_shares": {"O": 0.14, "Si": 0.0, "Hf": 0.86, "Lu": 0.0, "Eu": 0.0}, "threshold_shift_V": -0.203, "largest_force_left_eV_per_angstrom": 0.203, "dopants": {"Eu": {"effective_coordination_number": 5.07, "oxygen_bond_angstrom": 2.286, "share_of_its_oxygens_on_Si": 0.43, "share_of_its_oxygens_on_Hf": 0.43}, "Lu": {"effective_coordination_number": 5.02, "oxygen_bond_angstrom": 2.16, "share_of_its_oxygens_on_Si": 0.34, "share_of_its_oxygens_on_Hf": 0.52}}, "Si_O_Si_bridges": 41, "oxygens_on_one_Si": 14, "O_O_bonds": 0}, "structure_from_the_learned_potentials": {"cell_angstrom": [10.5, 10.5, 31.0], "elements": "O O O Si O O Si O O Si Si Si O O Si Si O Si O Si O Si Si Si O O Si O Si O O O Si Si O O Si O O Si O O Si O O O O O O O O O O Si O Si Si O O Si O O O O O O O O Si O O O O Hf Hf O O O O O O O O Hf Hf O O Hf O O O Hf O O O O Hf Hf O O O O Hf O Hf O O O Hf O Hf Hf O O O O O Hf Hf Hf O O O Hf Hf O O Hf O Hf O O O Hf O Hf O O O O Hf O Hf O Lu O O O Lu O Eu Eu O O O O O O O Eu O Lu O O Eu Lu Eu Eu Lu O Lu O O O", "tags": "011011110011110001000010000011011101011110111101000011001110011110001010212112212221211212111111112222111222212212111221122122111222221121122211111111111111111111111111111111", "positions_angstrom": [[9.99, 1.163, 5.594], [0.977, 2.142, 13.515], [3.058, 1.381, 14.747], [6.334, 0.602, 7.383], [10.214, 8.316, 9.567], [8.152, 10.459, 16.964], [8.133, 3.463, 11.903], [0.687, 10.078, 11.199], [8.33, 4.993, 8.086], [7.31, 4.896, 9.35], [1.159, 2.76, 9.037], [4.313, 8.936, 9.942], [9.868, 8.004, 12.261], [0.46, 3.217, 10.43], [10.016, 8.405, 7.974], [2.273, 7.023, 7.204], [2.165, 5.665, 6.306], [6.469, 7.435, 11.081], [5.89, 4.426, 8.67], [10.462, 2.546, 6.383], [2.137, 4.033, 8.375], [7.879, 7.685, 6.16], [2.935, 4.772, 12.546], [8.198, 4.75, 6.469], [9.816, 9.944, 7.473], [5.176, 10.099, 6.831], [4.969, 8.501, 7.053], [7.59, 0.715, 6.365], [9.347, 9.456, 16.429], [7.002, 6.276, 10.107], [8.616, 7.689, 7.598], [1.759, 7.621, 11.134], [0.223, 4.548, 11.312], [0.319, 8.463, 11.077], [2.608, 6.528, 8.729], [7.801, 3.732, 10.331], [9.007, 10.452, 6.148], [3.539, 5.764, 13.602], [3.085, 5.298, 10.991], [6.635, 10.304, 10.351], [6.866, 0.638, 11.731], [3.49, 7.952, 6.609], [6.612, 0.054, 13.288], [6.705, 7.097, 12.619], [5.025, 10.331, 10.272], [2.77, 0.788, 12.043], [8.546, 9.016, 5.396], [9.347, 4.641, 12.166], [6.987, 0.029, 8.748], [0.841, 7.789, 7.253], [8.214, 6.169, 5.626], [1.482, 3.083, 6.022], [4.796, 7.798, 11.057], [2.555, 1.868, 13.263], [6.249, 7.796, 6.315], [5.566, 3.624, 7.271], [2.051, 6.301, 10.225], [8.017, 9.77, 13.643], [1.98, 1.44, 9.537], [2.477, 4.132, 6.79], [10.492, 2.224, 7.965], [8.915, 2.106, 12.128], [7.202, 8.805, 10.616], [2.807, 9.506, 9.873], [2.623, 8.212, 14.772], [5.664, 2.043, 7.583], [4.088, 3.887, 6.643], [4.992, 8.235, 8.642], [2.077, 0.264, 10.665], [6.736, 4.058, 6.222], [0.53, 5.682, 10.21], [9.41, 3.754, 6.039], [3.616, 0.433, 23.59], [8.65, 0.468, 21.502], [2.203, 5.69, 24.075], [4.664, 1.863, 20.959], [2.023, 8.781, 17.505], [8.824, 2.191, 25.554], [8.826, 9.187, 25.555], [2.632, 3.96, 19.757], [1.088, 0.44, 23.789], [6.339, 3.941, 23.79], [0.766, 9.191, 25.601], [6.711, 5.727, 20.026], [10.12, 0.439, 25.182], [6.538, 1.106, 14.617], [3.342, 3.222, 12.79], [2.204, 9.19, 24.075], [0.172, 4.218, 20.455], [8.825, 5.691, 25.557], [9.618, 9.48, 20.494], [8.982, 3.728, 21.386], [7.706, 9.178, 22.052], [7.593, 5.24, 15.675], [7.961, 7.493, 19.748], [10.494, 10.138, 15.542], [3.683, 7.578, 21.434], [6.034, 0.231, 16.54], [8.867, 7.434, 23.597], [3.574, 9.188, 25.548], [8.868, 0.435, 23.598], [0.765, 2.191, 25.602], [5.66, 5.844, 16.381], [4.289, 9.355, 20.354], [1.406, 5.697, 19.808], [6.34, 0.442, 23.789], [3.614, 3.937, 23.591], [1.086, 3.94, 23.786], [4.867, 7.44, 25.176], [0.238, 7.077, 20.771], [7.456, 9.191, 24.082], [2.202, 2.191, 24.074], [5.348, 4.256, 20.354], [6.013, 2.19, 25.603], [8.053, 5.697, 21.774], [7.463, 0.507, 19.864], [2.31, 2.268, 21.872], [4.867, 0.439, 25.175], [10.12, 3.939, 25.18], [1.263, 2.365, 19.827], [7.611, 2.23, 21.956], [1.089, 7.439, 23.788], [6.341, 7.441, 23.791], [3.741, 3.772, 21.424], [4.867, 3.94, 25.175], [6.014, 5.69, 25.604], [0.617, 6.06, 18.042], [7.914, 9.352, 18.865], [5.77, 7.394, 15.233], [7.454, 2.191, 24.081], [3.572, 2.188, 25.545], [3.574, 5.691, 25.546], [0.767, 5.689, 25.601], [10.12, 7.439, 25.18], [9.971, 1.865, 20.862], [8.977, 7.631, 21.476], [3.616, 7.436, 23.59], [1.899, 0.421, 19.999], [2.356, 9.125, 22.028], [8.865, 3.938, 23.598], [7.455, 5.691, 24.083], [6.014, 9.192, 25.602], [3.375, 0.33, 21.348], [2.708, 5.662, 21.828], [0.139, 4.111, 14.475], [9.086, 2.743, 14.96], [3.912, 6.52, 17.233], [1.251, 4.733, 12.594], [8.436, 7.627, 13.729], [5.84, 1.788, 17.647], [4.48, 7.759, 13.595], [9.61, 1.007, 13.759], [8.651, 8.128, 15.826], [6.758, 5.982, 18.069], [1.627, 2.232, 17.936], [1.891, 4.305, 15.661], [9.749, 8.87, 17.935], [10.312, 6.096, 15.222], [4.161, 10.174, 16.697], [1.947, 6.523, 16.089], [6.185, 9.145, 17.96], [4.08, 8.474, 18.173], [5.422, 6.88, 20.973], [5.084, 3.98, 15.887], [9.018, 6.246, 16.959], [6.991, 3.328, 14.876], [1.006, 8.926, 19.427], [3.196, 2.886, 16.446], [6.296, 2.341, 19.672], [7.862, 3.916, 19.784], [2.255, 9.96, 15.734], [5.263, 9.742, 13.357], [2.687, 7.338, 19.701], [6.93, 3.782, 12.885]]}, "structure_after_r2SCAN": {"cell_angstrom": [10.5, 10.5, 31.0], "elements": "O O O Si O O Si O O Si Si Si O O Si Si O Si O Si O Si Si Si O O Si O Si O O O Si Si O O Si O O Si O O Si O O O O O O O O O O Si O Si Si O O Si O O O O O O O O Si O O O O Hf Hf O O O O O O O O Hf Hf O O Hf O O O Hf O O O O Hf Hf O O O O Hf O Hf O O O Hf O Hf Hf O O O O O Hf Hf Hf O O O Hf Hf O O Hf O Hf O O O Hf O Hf O O O O Hf O Hf O Lu O O O Lu O Eu Eu O O O O O O O Eu O Lu O O Eu Lu Eu Eu Lu O Lu O O O", "tags": "011011110011110001000010000011011101011110111101000011001110011110001010212112212221211212111111112222111222212212111221122122111222221121122211111111111111111111111111111111", "positions_angstrom": [[9.99, 1.163, 5.594], [1.247, 2.038, 13.321], [3.404, 1.279, 14.505], [6.334, 0.602, 7.383], [10.241, 8.34, 9.571], [8.652, 10.313, 16.743], [8.28, 3.375, 11.881], [0.762, 10.124, 11.185], [8.33, 4.993, 8.086], [7.31, 4.896, 9.35], [1.186, 2.752, 9.003], [4.34, 8.95, 9.925], [9.911, 8.125, 12.288], [0.568, 3.206, 10.422], [10.016, 8.405, 7.974], [2.273, 7.023, 7.204], [2.165, 5.665, 6.306], [6.545, 7.453, 10.924], [5.89, 4.426, 8.67], [10.462, 2.546, 6.383], [2.137, 4.033, 8.375], [7.879, 7.685, 6.16], [3.074, 4.723, 12.504], [8.198, 4.75, 6.469], [9.816, 9.944, 7.473], [5.176, 10.099, 6.831], [4.969, 8.501, 7.053], [7.59, 0.715, 6.365], [9.886, 9.356, 16.203], [7.026, 6.373, 9.874], [8.616, 7.689, 7.598], [1.801, 7.666, 11.139], [0.336, 4.506, 11.337], [0.359, 8.492, 11.07], [2.608, 6.528, 8.729], [7.804, 3.805, 10.384], [9.007, 10.452, 6.148], [3.652, 5.65, 13.651], [3.205, 5.397, 11.01], [6.66, 10.343, 10.341], [6.924, 0.68, 11.71], [3.49, 7.952, 6.609], [6.681, 0.036, 13.229], [6.842, 6.947, 12.392], [5.048, 10.339, 10.274], [2.981, 0.733, 11.856], [8.546, 9.016, 5.396], [9.476, 4.543, 12.205], [6.987, 0.029, 8.748], [0.841, 7.789, 7.253], [8.214, 6.169, 5.626], [1.482, 3.083, 6.022], [4.872, 7.808, 11.013], [2.826, 1.809, 13.077], [6.249, 7.796, 6.315], [5.566, 3.624, 7.271], [2.108, 6.336, 10.245], [8.038, 9.686, 13.602], [2.024, 1.42, 9.429], [2.477, 4.132, 6.79], [10.492, 2.224, 7.965], [9.092, 2.008, 11.863], [7.263, 8.86, 10.605], [2.83, 9.482, 9.763], [2.926, 8.156, 14.563], [5.664, 2.043, 7.583], [4.088, 3.887, 6.643], [4.992, 8.235, 8.642], [2.158, 0.258, 10.551], [6.736, 4.058, 6.222], [0.605, 5.686, 10.278], [9.41, 3.754, 6.039], [4.312, 0.31, 23.271], [9.25, 0.349, 21.192], [2.9, 5.567, 23.756], [5.309, 1.745, 20.663], [2.591, 8.758, 17.291], [9.521, 2.068, 25.235], [9.523, 9.064, 25.236], [3.253, 3.814, 19.46], [1.785, 0.317, 23.47], [7.036, 3.818, 23.471], [1.463, 9.068, 25.282], [7.313, 5.622, 19.789], [10.817, 0.316, 24.863], [6.655, 1.063, 14.551], [3.56, 3.181, 12.57], [2.901, 9.067, 23.756], [0.824, 4.098, 20.266], [9.522, 5.568, 25.238], [10.191, 9.348, 20.237], [9.607, 3.621, 21.087], [8.319, 9.048, 21.75], [8.087, 5.037, 15.596], [8.646, 7.306, 19.426], [10.986, 10.065, 15.294], [4.343, 7.466, 21.134], [6.542, 0.129, 16.402], [9.564, 7.311, 23.278], [4.271, 9.065, 25.229], [9.565, 0.312, 23.279], [1.462, 2.068, 25.283], [6.186, 5.762, 16.144], [4.909, 9.22, 20.058], [2.045, 5.568, 19.589], [7.037, 0.319, 23.47], [4.311, 3.814, 23.272], [1.783, 3.817, 23.468], [5.564, 7.317, 24.857], [0.883, 6.944, 20.567], [8.152, 9.068, 23.763], [2.899, 2.068, 23.755], [5.99, 4.133, 20.111], [6.71, 2.067, 25.284], [8.69, 5.574, 21.512], [8.063, 0.395, 19.58], [2.983, 2.145, 21.614], [5.564, 0.316, 24.856], [10.817, 3.816, 24.862], [1.84, 2.244, 19.606], [8.242, 2.128, 21.65], [1.786, 7.316, 23.469], [7.038, 7.318, 23.472], [4.367, 3.642, 21.117], [5.564, 3.817, 24.856], [6.711, 5.567, 25.284], [1.214, 5.939, 17.887], [8.46, 9.208, 18.605], [6.452, 7.29, 14.916], [8.151, 2.068, 23.762], [4.269, 2.065, 25.226], [4.271, 5.568, 25.227], [1.464, 5.566, 25.282], [10.816, 7.316, 24.862], [10.567, 1.745, 20.586], [9.61, 7.503, 21.177], [4.313, 7.313, 23.271], [2.552, 0.344, 19.779], [3.022, 9.004, 21.726], [9.562, 3.815, 23.279], [8.152, 5.568, 23.764], [6.711, 9.069, 25.284], [4.051, 0.216, 21.053], [3.374, 5.532, 21.541], [0.435, 3.789, 14.453], [9.394, 2.38, 14.736], [4.463, 6.542, 16.846], [1.405, 4.644, 12.59], [8.386, 7.564, 13.69], [6.47, 1.739, 17.444], [4.778, 7.639, 13.458], [9.935, 0.692, 13.305], [9.212, 8.006, 15.621], [7.129, 5.95, 17.885], [2.018, 2.033, 17.735], [2.281, 3.976, 15.464], [10.312, 8.789, 17.707], [10.769, 5.764, 15.191], [4.656, 10.155, 16.514], [2.412, 6.274, 15.739], [6.717, 8.997, 17.744], [4.612, 8.372, 17.873], [6.1, 6.782, 20.781], [5.518, 3.936, 15.772], [9.545, 6.147, 16.903], [7.412, 3.128, 14.907], [1.64, 8.824, 19.224], [3.704, 2.669, 16.292], [6.956, 2.256, 19.436], [8.51, 3.848, 19.474], [2.708, 9.887, 15.526], [5.327, 9.73, 13.267], [3.359, 7.164, 19.41], [7.133, 3.572, 12.956]]}, "run_times": ["melt and quench of 2 cells with the learned potential PET-MAD, 64 runs (174 atoms): 2,977 to 5,186 s each on 4 vCPUs (AMD EPYC, Intel Xeon).", "r²SCAN relaxation in VASP, 128 runs (174 atoms): 2,202 to 7,858 s each on 16 vCPUs (AMD EPYC, Intel Xeon).", "HSE06 single point in VASP, 4 runs (174 atoms): 1,638 to 2,605 s each on 16 vCPUs (AMD EPYC, Intel Xeon)."]}